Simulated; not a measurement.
{"formula": "KMgF3", "space_group": "Pm-3m", "property": "relaxed structure and ground state", "method": {"name": "vdW-DF3-opt2", "program": "VASP 6.6.1", "in_general": "The crystal is relaxed with density functional theory in VASP, a plane-wave PAW code, using vdW-DF3-opt2, a nonlocal van der Waals functional, with spin. DFT starts from a learned potential's guess (PET-MAD or PET-OMat) where that lies near the starting structure, and from the starting structure too where the guess goes far. A few collinear magnetic orders are tried wherever a moment survives, and the relaxation keeps the starting symmetry unless such an order lowers it. All this is at 0 K, for perfectly ordered crystals, without zero-point energy, spin–orbit coupling or a Hubbard U. VASP gives the energies, forces and stresses, and our own optimiser moves the atoms and the cell, with the stress corrected for the finite cutoff."}, "structure": {"cell": {"a": 3.997}, "sites": [["K", "1a", 0, 0, 0], ["Mg", "1b", 0.5, 0.5, 0.5], ["F", "3c", 0, 0.5, 0.5]], "relaxed_in": "vdW-DF3-opt2", "starting_structure": "a measured one from the Crystallography Open Database", "before_relaxation": {"space_group": "Pm-3m", "cell": {"a": 3.99}, "sites": [["K", "1a", 0, 0, 0], ["Mg", "1b", 0.5, 0.5, 0.5], ["F", "3c", 0, 0.5, 0.5]]}}, "values": {"volume_Å3_per_atom": 12.77, "density_g_per_cm3": 3.13, "formation_energy_eV_per_atom": -3.471, "band_gap_eV": 7.19, "least_direct_gap_eV": 7.51, "magnetic_order": "none"}, "measured": ["Measured at an unlisted temperature: a = 3.990 Å (Chakhmouradian et al., Physics and Chemistry of Minerals, 2001; COD 9006966). The relaxed volume is 0.5% larger."], "notes_on_the_results": {"notes": ["Relaxed KMgF₃: space group Pm-3m, 5 atoms in the primitive cell, 12.77 Å³ per atom, 3.13 g/cm³", "Neighbours: K has 12 F at 2.83 Å [KF₁₂ cuboctahedron]. Mg has 6 F at 2.00 Å [MgF₆ octahedron]. F has 2 Mg at 2.00 Å (180° apart) and 4 K at 2.83 Å. The shortest K–Mg distance is 3.46 Å, K–K 4.00 Å and Mg–Mg 4.00 Å.", "Formation energy: −3.471 eV per atom, from bcc K (space group Im-3m), hcp Mg (space group P6_3/mmc) and F₂ molecules.", "Magnetism: no moments survive from a start with parallel spins.", "Band gap (vdW-DF3-opt2): 7.19 eV, indirect, from R to Γ. The least direct gap is 7.51 eV, at Γ."]}, "run_times": {"this_calculation": ["VASP, vdW-DF3-opt2 single point, 2 runs (5 atoms): 15 s (5×5×5 k-mesh, spin-polarised, light settings) and 21 s (500 k-points) on 16 vCPUs (Intel Xeon).", "The learned potential PET-OMat, finite-difference Hessian to precondition DFT's relaxation (5 atoms): 8 s on 4 vCPUs (Intel Xeon).", "VASP, vdW-DF3-opt2 relaxation (5 atoms, 5×5×5 k-mesh, 3 steps): 27 s on 16 vCPUs (AMD EPYC).", "VASP, vdW-DF3-opt2 single point with band energies (5 atoms, 128 k-points, bands at 49 k-points): 22 s on 16 vCPUs (Intel Xeon).", "Together these used 23 vCPU-minutes."]}}